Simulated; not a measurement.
{"formula": "KCu4AsS4", "space_group": "P2_1", "property": "each d shell's own U and V, and the gap and moments with them", "method": {"name": "linear response for U and V, starting from the crystal as relaxed in r²SCAN", "program": "dft", "settings": {"element": "Cu"}, "run_in": "PBEsol+U+V", "as_run": ["Linear response in the DFT code, in PBEsol, gives this crystal no U. Cu has a full d shell, with every orbital at least 93% filled, and a full shell barely responds to a shift of its levels, so that a U from it would mean nothing."], "in_general": "U, the repulsion within a d shell, and V, that with the ligands' p shells, come from their occupations' response to shifted levels, self-consistently in PBEsol, on the ground state's structure and magnetic order. A U belongs to its functional and orbitals, here the 2+ ions'. Gaps missed measured ones by 0.7 eV on average. A 3d oxide's valence top can be falsely O p, as in LiCoO₂. The DFT code calculates the states, their responses and each U and V. Our own scripts take means, gaps and orbitals' shares from its outputs, and the middle of any V that it gives only as a range."}, "structure": {"cell": {"a": 6.498, "b": 6.388, "c": 9.571, "beta": 102.97}, "sites": [["K", "2a", 0.1749, 0, 0.1363], ["Cu", "2a", 0.1347, 0.4907, 0.3889], ["Cu", "2a", 0.2065, 0.143, 0.5462], ["Cu", "2a", 0.4242, 0.1156, 0.8739], ["Cu", "2a", 0.48, 0.8543, 0.514], ["As", "2a", 0.3014, 0.6392, 0.7474], ["S", "2a", 0.0375, 0.4421, 0.6017], ["S", "2a", 0.1138, 0.9059, 0.8082], ["S", "2a", 0.3438, 0.4379, 0.9481], ["S", "2a", 0.4391, 0.622, 0.341]], "relaxed_in": "r²SCAN", "starting_structure": "a measured one from the Crystallography Open Database"}, "values": {"mean_U_by_linear_response_in_eV": null, "mean_V_to_the_ligands_by_linear_response_in_eV": null, "band_gap_by_PBEsol+U+V_in_eV": null, "largest_moment_of_an_atom_by_PBEsol+U+V_in_μB": null, "d_share_of_the_valence-band_top_by_PBEsol+U+V_in_%": null}, "notes_on_the_results": {"notes": ["Linear response in the DFT code, in PBEsol, gives this crystal no U. Cu has a full d shell, with every orbital at least 93% filled, and a full shell barely responds to a shift of its levels, so that a U from it would mean nothing."]}, "run_times": {"this_calculation": ["PBEsol+U+V ground state (20 atoms, 2×2×2 k-mesh): 11 s on 32 vCPUs (AMD EPYC)."]}}